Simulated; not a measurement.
{"formula": "FeZrTe", "space_group": "F-43m", "property": "relaxed structure and formation energy", "method": {"name": "r²SCAN", "program": "dft", "known_error": "On compounds other than oxides and halides in our tests, it missed measured formation enthalpies by 0.06 eV per atom and volumes by 1.6% on average. Its competing phases and elements may have used one too. Put on one zero, their energies agreed within 0.13 meV per atom in nine of ten, but about one magnetic run in fifty ended in another state."}, "notes": ["A learned potential took the relaxation's first steps, and DFT finished it. No distortion of lower symmetry was looked for, except any that an order of spins or orbitals brings, so the crystal may be unstable against one.", "The values with spin–orbit coupling rest on a further run, with no atom moved. All the others leave it out.", "The hull is built from a list of measured and predicted phases of these elements, in the same method. Most of those were relaxed by a learned potential and then loosely by DFT, which in a few left the potential's cell as it was.", "In our tests the cohesive energies of 22 transition metals missed by 0.4 eV per atom on average, and a compound carries its elements' errors in proportion.", "Our list of phases has no other structure of this formula, so none was compared.", "The relaxed crystal is itself among the listed phases, one from the Materials Project.", "The gap in r²SCAN is typically 20 to 30% too narrow, by our tests.", "r²SCAN puts the magnetic metals Cr, Fe and Co too low in energy beside many of their compounds, so this crystal's energy above the hull may be too high."], "values": {"formation_energy_eV_per_atom": -0.443, "energy_above_hull_meV_per_atom": 250, "cohesive_energy_eV_per_atom": 4.65, "band_gap_eV": 1.35, "gap_is_direct": false, "least_direct_gap_eV": 1.92, "density_g_per_cm3": 8.21, "volume_Å3_per_atom": 18.51, "magnetic_order": "none", "formation_energy_with_spin_orbit_eV_per_atom": -0.435, "band_gap_with_spin_orbit_eV": 1.35, "least_direct_gap_with_spin_orbit_eV": 1.92, "dimensions_of_bonding": 3, "is_polar": false, "nearest_neighbours_Å": {"Fe–Te": 2.62, "Fe–Zr": 2.62}, "neighbours": {"Fe": "4 Te at 2.62 Å and 4 Zr at 2.62 Å [FeTe₄ tetrahedron]", "Zr": "4 Fe at 2.62 Å and 6 Te at 3.03 Å", "Te": "4 Fe at 2.62 Å and 6 Zr at 3.03 Å"}, "lowest_mixture_of_other_formulas": [{"formula": "ZrTe", "space_group": "P-6m2", "share_of_atoms": 0.667, "formation_energy_eV_per_atom": -1.039, "structure_is_from": "the Materials Project"}, {"formula": "Fe", "share_of_atoms": 0.333}], "energy_above_that_mixture_meV_per_atom": 250}, "structure": {"cell": {"a": 6.056}, "sites": [["Fe", "4a", 0, 0, 0], ["Zr", "4c", 0.25, 0.25, 0.25], ["Te", "4d", 0.75, 0.75, 0.75]], "relaxed_in": "r²SCAN", "before_relaxation": {"source": "a calculated one from the Alexandria database", "space_group": "F-43m", "cell": {"a": 6.094}, "sites": [["Fe", "4a", 0, 0, 0], ["Zr", "4c", 0.25, 0.25, 0.25], ["Te", "4d", 0.75, 0.75, 0.75]]}}, "notes_on_the_results": {"notes": ["Through its 4 Te, Fe shares faces with 4 Zr, and corners with 12 Fe (Fe–Te–Fe 109°) and 12 Zr. Through its 6 Te, Zr shares faces with 4 Fe, edges with 12 Zr, and corners with 12 Fe and 6 Zr (Zr–Te–Zr 180°).", "The formation energy is relative to ferromagnetic bcc Fe, ω-Zr (lower in r²SCAN than its usual form) and trigonal Te.", "No moments survive from a start with parallel spins.", "The band gap is indirect, from L to a point near k = (0.5, 0, 0). The least direct gap lies at X. Here k is in the reciprocal axes of the conventional cell."]}, "run_times": {"relaxation_and_ground_state": ["The learned potential PET-OMat, first guess at the structure, which DFT may not use (3 atoms): 8 s on 4 vCPUs (AMD EPYC).", "r²SCAN single point, 3 runs (3 atoms): from 5 s (5×5×5 k-mesh) to 6 s (9×9×9 k-mesh) on 4 vCPUs (AMD EPYC), summing to 17 s.", "r²SCAN relaxation (3 atoms, 6×6×6 k-mesh, 4 steps): 7 s on 4 vCPUs (AMD EPYC).", "r²SCAN single point with band energies, 2 runs (3 atoms, 6×6×6 k-mesh): 5 s (bands at 47 k-points) and 5 s (bands at 26 k-points) on 4 vCPUs (AMD EPYC).", "r²SCAN+SOC single point with band energies (3 atoms, 5×5×5 k-mesh, bands at 9 k-points): 6 s on 4 vCPUs (AMD EPYC).", "Together these used 3.2 vCPU-minutes."]}}